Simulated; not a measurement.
{"formula": "YCuZn6", "space_group": "R-3m", "property": "orbital make-up of the electronic states", "method": {"name": "r²SCAN, with Löwdin's projections of the states", "program": "our DFT code", "known_error": "In our tests on 61 crystals, our DFT code and VASP agreed within 0.05 eV on a centre and 1 point on a share nine times in ten, but another choice of orbitals often changes a share by 10 to 60% of itself, and typically moves a centre by 0.1 eV, or by 0.3 for an early metal's d and 0.7 for a metal's p."}, "notes": ["Our DFT code projects the states on free atoms' orbitals, made orthogonal by Löwdin's method, and our own script averages over energy, so counts and shares are approximate.", "A shell's centre is the mean energy of the middle 80% of its filled states, over all its element's atoms, and its marks are the means around their 10% and 90% points. Its count includes its share of the bonds, so a formally empty shell has one too.", "In our tests against measurement (in arXiv:1505.05245 and arXiv:2007.11150), r²SCAN put the d states of Zn and Cd 1.6 to 3.2 eV too high.", "Energies are from the Fermi level, and states are counted down to −12 eV, or −17 for Y 4d and Zn 3d. A shell may have gaps between its marks, so its centre is a mean and needn't be a level. Weight in a distant band can pull a mark far out, and the centre too.", "Densities of states are of both spins, and are converged to about 5%, except beside narrow peaks and in dips. Those at the Fermi level are averaged over about 0.1 eV, so beside a steep edge they take in its tail.", "The d shell of Y is wide enough to take in part of the neighbours' states, so its weight in the filled states and at the Fermi level can be too high."], "caution": "Some of these results are doubtful; see the notes after them.", "structure": {"cell": {"a": 4.192, "c": 25.229}, "sites": [["Y", "3a", 0, 0, 0], ["Cu", "3b", 0, 0, 0.5], ["Zn", "6c", 0, 0, 0.1338], ["Zn", "6c", 0, 0, 0.2444], ["Zn", "6c", 0, 0, 0.4029]], "relaxed_in": "r²SCAN", "starting_structure": "a calculated one from the Alexandria database"}, "values": {"filled_shells": {"Y 4d": {"electrons_per_atom": 2.8, "centre_eV": -1.86, "lower_mark_eV": -5.9, "upper_mark_eV": -0.3}, "Cu 3d": {"electrons_per_atom": 9.8, "centre_eV": -3.43, "lower_mark_eV": -4.5, "upper_mark_eV": -2.6}, "Zn 3d": {"electrons_per_atom": 10.0, "centre_eV": -7.67, "lower_mark_eV": -8.3, "upper_mark_eV": -7.1}}, "states_at_the_fermi_level_per_eV_per_atom": 0.29, "mean_states_per_eV_per_atom_in_ranges_from_the_fermi_level": {"−1.5 to 0 eV": 0.36, "−0.3 to 0 eV": 0.34, "0 to 0.3 eV": 0.3, "0 to 1.5 eV": 0.27}, "shares_at_the_fermi_level_percent": {"Y 4d": 38, "Cu 3d": 2, "Zn 3d": 2, "the rest": 58}, "states_at_the_fermi_level_per_eV_per_atom_of_its_element": {"Y 4d": 0.89, "Cu 3d": 0.056, "Zn 3d": 0.006}}, "ground_state": {"method": "r²SCAN", "program": "our DFT code", "energy_above_hull_meV_per_atom": 115, "magnetic_order": "none"}, "notes_on_the_results": {"notes": ["Within 1.5 eV of the Fermi level the density of states, per eV and atom and averaged over about 0.1 eV, is highest (0.44) at −1.20 eV. Within 1.5 eV of the Fermi level it is lowest (0.20) at +1.45 eV.", "The rest of the states lies in shells that aren't named, such as most elements' outer s, or in no orbital, as between the atoms. At the Fermi level it is so large that the named shells are a poor description. Most metals' empty p shells aren't projected on, so their neighbours' counts and shares take in part of that weight."]}, "run_times": {"this_property": ["Our DFT code, r²SCAN single point with density of states (8 atoms, 10×10×10 k-mesh, 18×18×18 k-mesh for the density of states): 23 s on 16 vCPUs (AMD EPYC)."]}}